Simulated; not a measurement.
{"formula": "Ag2Au3Ga2", "space_group": "C2/m", "property": "Bader charges", "method": {"name": "r²SCAN, with Bader's analysis of the density", "program": "our DFT code", "known_error": "In our tests on over 100 crystals, our DFT code's and VASP's mean charges of an element differed by 0.01 e in the median, and by about 0.3 e at most, in perchlorates, where our DFT code's match a calculation with all the electrons."}, "notes": ["A Bader charge is not an oxidation state: in a salt it's usually smaller, and in an alloy it also counts how the atoms share the space.", "Our own script averages the atoms' charges, and gives any maximum of the density on a bond between two like atoms of a non-metal or metalloid to those atoms.", "Electrons between the atoms, as in an electride, count as an atom's unless the density has a maximum there.", "The values leave out spin–orbit coupling."], "values": {"mean_charges_e": {"Ag": 0.12, "Au": -0.47, "Ga": 0.6}, "mean_basin_volumes_Å3": {"Ag": 17.4, "Au": 20.2, "Ga": 13.3}}, "structure": {"cell": {"a": 12.395, "b": 3.106, "c": 7.19, "beta": 118.27}, "sites": [["Ag", "4i", 0.3567, 0, 0.1735], ["Au", "2a", 0, 0, 0], ["Au", "4i", 0.0945, 0, 0.4452], ["Ga", "4i", 0.3128, 0, 0.7516]], "relaxed_in": "r²SCAN", "starting_structure": "a calculated one from the Alexandria database"}, "ground_state": {"method": "r²SCAN", "program": "our DFT code", "energy_above_hull_meV_per_atom": 50, "magnetic_order": "none"}, "run_times": {"this_property": ["Our DFT code, r²SCAN single point with Bader charges (7 atoms, 756 k-points): 9 s on 16 vCPUs (AMD EPYC)."]}}